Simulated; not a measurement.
{"film": "NiAl", "face": "NiAl(100)", "precursor": "NiCp(NO)", "co_reactants": ["AlCl3", "H2"], "abbreviations": {"CpH": "cyclopentadiene, C5H6", "Cp": "cyclopentadienyl, C5H5"}, "about": "A calculated cycle of thermal atomic layer deposition (ALD), in growth on one face of the film itself, so it says nothing of nucleation on another material. Its values are calculated, and use a measurement only where they say so. The precursor and the process may never have been tried, and volatility wasn't calculated. * marks an adsorbed species, (g) a gas and (s) a solid. Formulas show which atoms are joined, and no multiple bonds.", "caveat": "In rev-vdW-DF2's tests of this slab with Cl, CO and an adatom, a finer k-mesh than the energies' moved an energy of adsorption by up to 0.02 eV (1.4%), a wider cell (where the site was the same) by 0.007 eV (0.4%), and more held layers by 0.03 eV (1.9%), where the percentages are of those energies' mean size.", "series": ["Thermal ALD on NiAl(100) with AlCl3 and then H2, in which the metal's precursor changes", "Thermal ALD on NiAl(100) from NiCp(NO), in which the co-reactant changes", "Thermal ALD from NiCp(NO) and AlCl3 and then H2, in which the film or its face changes"], "conditions": "NiCp(NO) at 10 Pa for 2 s, then AlCl3 at 100 Pa for 10 s, then H2 at 100 Pa for 10 s, each followed by 5 s in vacuum. Single AlCl3 units are in equilibrium with larger molecules, which are taken to land as such units with no barrier.", "method": {"slab": "The slab was cut from the crystal at rev-vdW-DF2's lattice (a = 2.881 Å), and is 8.6 Å thick, with its lowest 57% of atoms held and Al outermost. In rev-vdW-DF2 its surface energy is 26% above that of the lowest face that was tried, (110), at chemical potentials midway between those of the film's equilibria with its two neighbouring solids.", "dft": "Plane-wave PAW DFT in our DFT code. Each adsorbed fragment and each step was calculated alone on a slab about 11 to 14 Å wide. Learned potentials proposed poses and paths, and rev-vdW-DF2 gave the structures and the adsorbates' harmonic vibrations. r²SCAN+rVV10, optB88-vdW and RPBE are single points on those. optB88-vdW is close kin to rev-vdW-DF2, so their agreement shows little. RPBE has no dispersion, and can leave a molecule unbound on those structures, which acts as a false barrier to its landing, so its kinetics means little for bulky precursors.", "network": "The steps were listed by rule: the loss of each ligand, the scissions of small fragments, chosen transfers of H and of ligands, and the ways to volatile products. A step outside that list may be faster. A metal complex or silane that any of our cycles doses is taken only in the pose in which it lands, even where a step makes it on the face. Some have a form that is lower by 0.2 to about 2 eV, so such a step can be far too slow. A larger ligand breaks down only by the one or two routes that a rough search with the learned potential PET-MAD found easiest, and takes H in one order. That choice matters: for one Ru precursor, adding other cycles' carbon fragments cut the growth 7 to 600 times, and the precursor's own deposition thousands of times. The co-reactant by itself runs on all this cycle's steps, which depend on the precursor's ligands, so its own deposit, and whether growth counts as self-limited, can differ greatly between cycles on one face.", "rates": "Harmonic transition-state theory, on the adsorbates' own modes less a saddle's lowest, with those under 50 cm⁻¹ raised to that, and ideal gases with their full entropy. There's no tunnelling, and equivalent paths count once. Diffusion and a molecule's landing in its adsorbed state are assumed to have no barrier. An atom joins or leaves a solid, with no barrier, as a bare adatom. On a flat face a lone one usually lies well above the solid, so the last ligand may leave more easily at a real step or island. A metal atom can also do so with one of the face's O, as at a kink, and in a further run with one halogen. Either can give etching, which may or may not be real. Where DFT's layers of a compound film's own elements, or of Al or Zn, gather into islands, atoms also pass straight between those and the solids, which can speed etching as well as growth, though a step's values are a lone adatom's. Other atoms first have to leave theirs.", "simulation": "Our own mean-field rate equations, with 15 sites a nm² and nothing fitted to measurements, ran from the clean face for up to 100 cycles. Residues can go on building up for thousands, so even a growth that isn't marked as still changing may later fall, or stop. By-products never return, one with a metal, Si or B but no C or H leaves no faster than its vapour pressure in that functional allows (where it isn't also a reactant, and the calculated solids and 100 Pa of O2 can make it up; RPBE's is often many powers of ten above the others', and can give false etching), and the face keeps its structure. In a cycle, residues stay on top and block the face, and a solid that their chemical potentials favour is only noted. The precursor was also run by itself, on the steps that all its cycles on this face share, and once more with its metal's carbides, nitrides, oxides and phosphides free to grow and one atomic layer of the film within reach. Any carbon of its own can also become graphite, with no barrier, in a third such run, and in no other. In those three its own O, and its N except on a nitride, are crowded as its other fragments are. No other solid has a surface of its own, so the model can miss the growth of an oxide that ends a real window. The cycles ended sooner only where they repeated exactly, or were very slow to integrate. Any others are marked as still changing if their deposit varied by over 5% plus 0.005 atoms a nm² in the last 30, unless they swing. A swing's mean can depend on the time steps. The metal and each calculated compound of the film's two elements can grow, with no barrier to nucleation or to mixing, though a bare metal atom reaches a compound only through its pure solid, and one atomic layer of the earlier film can react in each cycle, or in the whole of a reactant's run by itself. Many windows rest on that depth. Bare foreign adatoms that are under 1e-20 a site name no solid, unless the face also holds islands of them, or bare carbon chains.", "crowding": "A fragment's binding weakens as in DFT's layers of it, or of one with the same two or more atoms other than H, and steeply beyond the densest, which a small cell can make too sharp for a large ligand. Any other, and NH3, is raised by the layer's spreading pressure times its van der Waals footprint, and if it's volatile by at most its binding. Any attraction in DFT's layers is left out, unless single atoms gather into islands. A gas with a calculated vapour pressure counts as volatile above 1e-4 Pa, a sharp switch that can itself start or stop the growth. Only this cycle's own layers lend their curves, so another cycle on this face may crowd the same fragment differently. A molecule that may lie on top of the layer takes almost no room, so one that evaporates slowly can pile up past a layer. A metal complex's saddle is raised as its reactants are, and any other by the mean of its two sides. There are no hydrogen bonds between unlike species, so NH3 and H2O are hindered too much. In 5678 of our rev-vdW-DF2 calculations of a fragment or a saddle in a layer of another, made after this rule was chosen, the mean rise was 0.52 eV, and 0.80 eV by this rule, whose mean error was 0.50 eV (77% of the rises' mean size). 40% of those layers were of O, CO, Cl or F, and 75% on pure metals. A full layer can jam, since a step's products need their whole size in it, which can give a false lack of growth. Growth can be very sensitive to those sizes: making one residue 7% smaller cut one cycle's a hundredfold, and giving fragments that differ only in H their own sizes, in place of one, moved some onsets by over 200 K, in several functionals alike. The model also assumes that H crowds only H, that bare metal atoms crowd only each other, that a co-reactant's own O, N, halogen, Si, B, Al or Zn species crowd only each other (but for O beside a halide or oxide precursor), and that all the rest crowd each other. In DFT's layers those groups do crowd each other. The assumption stands in for a real layer's defects and for reactions on top of it, so the groups' amounts can add up to more than a real face holds. One further run has a single group. Where a layer was calculated in two cells, and its lone fragment binds more strongly in the wider one than in the narrower, that gain is left out, as is any smaller repulsion."}, "checks_against_measurements": ["This model missed our pass mark against published processes (70% of each outcome right, and temperatures within 50 K, better than guessing their median and 75% in order). So did an earlier version, whose cases guided its changes. It ran at its own doses, on flat faces, and is fitted to no case, but wasn't built blind to any. Growth counted, self-limited or not, at any temperature that the paper tried, unless one foreign solid stayed favoured. The figures are rev-vdW-DF2's. Its new cases are too few for a pass. Of 6 processes that grew the metal, it grew it in 3, but all of those are just old cases with one more dose. In 6 that grew an oxide or a nitride, it grew no metal, but nothing else either. For 7 precursors, its temperatures of decomposition were a mean 219 K from the published ones (42% of the absolute temperature; +162 K with its sign), or 120 K (23%; +40 K) if their carbon can become graphite, against 85 K for guessing their median. Many of the published ones are only upper bounds, and one is disputed. On the old cases, which are no test of the changes, it grew the metal in 19 of the 24 that did (RPBE in 4, and rev-vdW-DF2 in 2 if every adsorbate crowds every other), and wrongly in 3 of the 11 that didn't. It was off by 78 K (16%; +58 K) in 18 lowest reported temperatures of growth, against 47 K for guessing, and by 267 K (50%; +255 K) in 8 of decomposition, or 126 K (24%; +37 K) with graphite, against 86 K. Temperatures outside 50 to 650 °C count as those ends, and without graphite 9 of the 15 precursors didn't decompose below 650 °C. Most of the processes that grew the metal burn the ligands of Ru, Rh or Ir, and none confirms the model's growth from a chloride, or of a silicide or an aluminide.", "The model also missed our pass mark on published processes for Co, Cu, Ni, Pt, W and four nitrides, with no silicide or aluminide among them. They were listed beforehand, but the model was then changed after runs on closely related cycles, and a few weren't calculated. In rev-vdW-DF2 it grew the metal in 13 of 15 that did (7 if every adsorbate crowds every other, and 4 in RPBE), though two of those were only a Cu precursor's own decomposition. The count stayed at 13 until more of nitrogen's steps were added, which made it 14, but that came after these results had been seen, so the gain is no test. It grew the metal in just 2 of 12 more that had been set aside as poorer tests. It grew a conducting nitride in 2 of 10 that did, and only from 450 °C. Of 28 that gave an oxide, another nitride or nothing, it wrongly grew the conductor in 11 (4 with that crowding), and nothing in 14. With O₂ or O₃ as the only co-reactant, all 12 processes of Co, Cu, Ni and W really gave oxides, but it gave the metal in 7. It was off by a mean 122 K (23% of the absolute temperature; +89 K with its sign) in 11 lowest reported temperatures of growth, most of all on the nitrides, against 79 K for guessing their median. In 11 temperatures of decomposition, many only bounds and none on Cu or Ni, it was off by 264 K (51%; +264 K), or 135 K (26%; +84 K) with graphite, against 66 K. Those figures count as 650 °C the 2 that didn't grow below that, and the 7 that didn't decompose (1 with graphite).", "Against the tabulated enthalpies of 26 whole reactions of 12 precursors (halides, carbonyls and RuO₄), for each molecule of precursor, the mean absolute error was 1.57 eV (47% of the mean size) in rev-vdW-DF2, 1.59 (47%) in r²SCAN+rVV10, 1.94 (57%) in optB88-vdW and 1.76 (52%) in RPBE. Every one was too far uphill in every method, so the methods' spread doesn't show this error. VASP repeated three of them in all but RPBE, and was a further 0.05 to 0.36 eV uphill (2% to 13% of the error). In rev-vdW-DF2, 93 differences between them of over 0.3 eV (5.1 on average) were 15% off, and 95% had the right sign. So rev-vdW-DF2 missed our pass mark (0.5 eV and 15%). For 3 that burn two precursors' ligands, the mean absolute error was 5.53 eV (8.9% of the mean size) in rev-vdW-DF2, 4.46 (7.1%) in r²SCAN+rVV10, 5.67 (9.1%) in optB88-vdW and 4.88 (7.8%) in RPBE. So rev-vdW-DF2 missed our pass mark (the same).", "Against 15 barriers of small molecules on Ru, Rh, Ir and NiAl, derived from measurements (three are those of functionals that match molecular beams, one of them RPBE), the mean absolute error was 0.41 eV (46% of the mean size) in rev-vdW-DF2, 0.50 (55%) in r²SCAN+rVV10, 0.35 (39%) in optB88-vdW and 0.16 (18%) in RPBE. On average rev-vdW-DF2 put the 7 from the gas 0.56 eV (77%) too low, the 5 splittings on the surface 0.29 eV (31%) too low and the 3 recombinations 0.28 eV (22%) too high. In rev-vdW-DF2, 29 differences between them of over 0.2 eV (0.87 on average) were 58% off, and 86% had the right sign. So rev-vdW-DF2 missed our pass mark (0.2 eV and 25%, with differences under 50% off and 85% right in sign). RPBE met it. Trends between faces are barely tested. No measured case had a halogen, a precursor or a large ligand, or was on Mo or a silicide.", "Against 9 binding energies of H, O and small molecules on Ru, Rh and Ir, derived from measurements, the mean absolute error was 0.33 eV (29% of the mean size) in rev-vdW-DF2, 0.49 (43%) in r²SCAN+rVV10, 0.33 (29%) in optB88-vdW and 0.29 (25%) in RPBE. In rev-vdW-DF2, all of them were too strong. RPBE's error is mostly that of NH₃ and two alkanes, which it binds too weakly or not at all. In rev-vdW-DF2, 7 differences between them of over 0.2 eV (0.61 on average) were 25% off, and 100% had the right sign. So rev-vdW-DF2 missed our pass mark (0.2 eV and 25%, with differences under 50% off and 85% right in sign). Trends between faces are barely tested. No measured case had a halogen, a precursor or a large ligand, or was on Mo or a compound."], "this_network": {"fragments": 84, "steps": {"with a saddle": 107, "with no saddle on their lowest proposed path": 8, "with an estimated top": 4, "dropped, since a fragment of theirs falls apart by itself": 2, "left out for want of a value": 1}, "layers": 22, "left_out": ["AlCl* + H* → Al* + HCl*"]}, "how_steps_are_given": "Each functional's list is the reaction energy and the barrier (electronic, in eV), and log10 of the rate constant per second at 200, 300 and 400 °C. All are for the bare face, and count from reactants that lie apart, so crowding changes them. A rate is the constant times each reactant's coverage, and a landing's is for one site at its dose's pressure. The bonds and the prefactor are rev-vdW-DF2's, and the prefactor goes with the electronic barrier at 300 °C. The lists of fastest steps rank only scissions, chosen transfers and desorption, and not additions or most other reverse steps, which may be faster.", "cycle": {"simulation": "rev-vdW-DF2's at 575 °C", "outcome": "self-limited growth, off the film's composition", "its last cycle's balance for each Ni atom, to two figures, without traces but with side reactions, which an endless supply of gas can make huge": "NiCp(NO)(g) + 3 AlCl3(g) + 2.7 H2(g) → 0.32 Ni3Al(s) + 2.6 AlCl(g) + 0.15 CpH(g) + 1.6 C2H2(g) + CO(g) + 0.5 N2(g) + 6.2 HCl(g)", "route": "One closed route along that cycle's net flows, for one unit of Ni3Al. Others run beside it, so its net reaction needn't be the balance. On balance this route takes up no H2.", "net": {"reaction": "3 NiCp(NO)(g) + AlCl3(g) → Ni3Al(s) + 6 C2H2(g) + 3 CO(g) + 3/2 N2(g) + 3 HCl(g)", "electronic energy, and free energy at 200, 300 and 400 °C with each gas at 1 bar, in eV": {"rev-vdW-DF2": [11.49, 3.33, 1.83, 0.32], "r²SCAN+rVV10": [11.93, 3.76, 2.26, 0.76], "optB88-vdW": [10.94, 2.78, 1.28, -0.23], "RPBE": [10.22, 2.05, 0.56, -0.95]}, "agreement": "The functionals agree on the sign at 300 °C, where they differ by up to 1.70 eV, or 115% of its mean size.", "by_other_methods": {"about": "Enthalpy at 298 K, partly from measurement. The gases and the solid's free atoms are in each method, in Gaussians, with rev-vdW-DF2's vibrations. The atoms condense by their elements' measured enthalpies of sublimation (CRC Handbook, 2000), and a compound forms from its elements in rev-vdW-DF2. It has no spin–orbit coupling, whose lowering of a heavy atom would put deposition further downhill. No rate or simulation uses it. Against the tabulated enthalpies of 12 reductions of gaseous halides and oxides by H₂, the mean absolute error was 0.46 eV (20% of the mean size) in ωB97M-V, 0.55 (23%) in ωB97M(2) and 0.35 (15%) in CCSD(T). So ωB97M-V missed our pass mark (0.5 eV and 15%). On the 26 reactions by which the slabs' methods were checked, the mean absolute error was 0.72 eV (21% of the mean size) in ωB97M-V, 0.85 (25%) in ωB97M(2) and 0.32 (9.4%) in CCSD(T). On the 3 that burn ligands, the mean absolute error was 1.68 eV (2.7% of the mean size) in ωB97M-V, 1.68 (2.7%) in ωB97M(2) and 0.32 (2.1%) in CCSD(T) (on the 1 that gave a value). No scored case had Rh or Ir. The double hybrid ωB97M(2) can break down on Ni and Co complexes: it gives 4.0 eV for Ni(CO)4 → Ni + 4 CO, over twice CCSD(T)'s 1.9. No scored case had Co.", "enthalpy_at_25_°C_eV": {"CCSD(T)": 7.66, "ωB97M-V": 4.2, "ωB97M(2)": 9.35}}}, "doses": [{"dose": "NiCp(NO)", "sum": "3 NiCp(NO)(g) → 3 Ni* + 6 C2H2(g) + 3 CO(g) + 3/2 H2(g) + 3/2 N2(g)", "steps": [{"step": "NiCp(NO)(g) → NiCp(NO)*", "times": "3", "rev-vdW-DF2": [-3.82, 0.0, 3.8, 3.8, 3.7], "r²SCAN+rVV10": [-4.2, 0.0, 3.8, 3.8, 3.7], "optB88-vdW": [-4.04, 0.0, 3.8, 3.8, 3.7], "RPBE": [-2.11, 0.0, 3.8, 3.8, 3.7]}, {"step": "NiCp(NO)* → NiCpN* + O*, with no saddle by assumption", "times": "3", "note": "Many starts of NiCp(NO)* fell apart as they relaxed on the learned potential PET-MAD, so the simulation lets it split and rejoin with no saddle, beside any path that has one. DFT didn't test that.", "reaction_energy_eV": {"rev-vdW-DF2": -3.09, "r²SCAN+rVV10": -3.08, "optB88-vdW": -3.25, "RPBE": -2.96}}, {"step": "NiCpN* → Ni(Cp)* + N*", "times": "3", "rev-vdW-DF2": [-1.24, 0.45, 8.2, 9.0, 9.6], "r²SCAN+rVV10": [-1.53, 0.48, 7.8, 8.7, 9.3], "optB88-vdW": [-1.13, 0.46, 8.0, 8.9, 9.5], "RPBE": [-1.53, 0.44, 8.3, 9.1, 9.6], "bonds_at_the_saddle": "Ni–N 2.13 Å", "log10_prefactor": 13.0}, {"step": "Ni(Cp)* → Ni(cyclo[CCHCHCHCH])* + H*", "times": "3", "rev-vdW-DF2": [0.1, 1.44, -0.9, 1.4, 3.1], "r²SCAN+rVV10": [0.16, 1.55, -2.1, 0.5, 2.3], "optB88-vdW": [0.02, 1.47, -1.2, 1.2, 2.9], "RPBE": [0.47, 1.62, -2.8, -0.1, 1.8], "bonds_at_the_saddle": "C–H 1.56 Å", "log10_prefactor": 14.1}, {"step": "Ni(cyclo[CCHCHCHCH])* → Ni* + cyclo[CCHCHCHCH]*", "times": "3", "rev-vdW-DF2": [0.12, 0.47, 8.2, 9.1, 9.8], "r²SCAN+rVV10": [0.28, 0.61, 6.7, 7.9, 8.7], "optB88-vdW": [0.04, 0.41, 8.8, 9.6, 10.2], "RPBE": [-0.04, 0.34, 9.5, 10.2, 10.7], "bonds_at_the_saddle": "Ni–C 2.77 Å", "log10_prefactor": 13.2}, {"step": "cyclo[CCHCHCHCH]* → CHCHCHCCH*", "times": "3", "rev-vdW-DF2": [-0.19, 1.48, -2.0, 0.7, 2.5], "r²SCAN+rVV10": [-0.09, 1.61, -3.3, -0.4, 1.6], "optB88-vdW": [-0.33, 1.41, -1.2, 1.3, 3.1], "RPBE": [-0.27, 1.52, -2.4, 0.3, 2.2], "bonds_at_the_saddle": "C–C 2.27 Å", "log10_prefactor": 13.7}, {"step": "CHCHCHCCH* → CHCHCH* + CHC*", "times": "3", "rev-vdW-DF2": [-0.14, 1.44, -2.1, 0.5, 2.4], "r²SCAN+rVV10": [-0.28, 1.39, -1.5, 1.0, 2.8], "optB88-vdW": [-0.16, 1.45, -2.1, 0.5, 2.4], "RPBE": [0.02, 1.62, -4.0, -1.0, 1.1], "bonds_at_the_saddle": "C–C 2.21 Å", "log10_prefactor": 13.3}, {"step": "CHCHCH* → CHCHC* + H*", "times": "3", "rev-vdW-DF2": [1.02, 2.05, -6.8, -3.3, -0.8], "r²SCAN+rVV10": [1.07, 2.21, -8.5, -4.7, -2.0], "optB88-vdW": [0.99, 2.07, -7.0, -3.5, -1.0], "RPBE": [1.14, 2.11, -7.4, -3.8, -1.3], "bonds_at_the_saddle": "C–H 1.82 Å", "log10_prefactor": 14.8}, {"step": "CHCHC* → C2H2* + C*", "times": "3", "rev-vdW-DF2": [-0.84, 0.97, 2.9, 4.6, 5.8], "r²SCAN+rVV10": [-0.87, 0.99, 2.7, 4.5, 5.7], "optB88-vdW": [-0.9, 0.96, 3.0, 4.7, 5.9], "RPBE": [-0.83, 1.02, 2.4, 4.2, 5.5], "bonds_at_the_saddle": "C–C 2.05 Å", "log10_prefactor": 13.2}, {"step": "CHC* + H* → C2H2*", "times": "3", "rev-vdW-DF2": [-0.5, 0.89, 3.3, 5.0, 6.2], "r²SCAN+rVV10": [-0.42, 0.88, 3.4, 5.1, 6.2], "optB88-vdW": [-0.5, 0.95, 2.7, 4.4, 5.7], "RPBE": [-0.64, 0.91, 3.2, 4.9, 6.1], "bonds_at_the_saddle": "C–H 1.76 Å", "log10_prefactor": 12.8}, {"step": "C2H2* → C2H2(g)", "times": "6", "rev-vdW-DF2": [3.11, 3.11, -15.7, -10.0, -6.0], "r²SCAN+rVV10": [3.21, 3.21, -16.8, -10.9, -6.8], "optB88-vdW": [3.15, 3.15, -16.2, -10.4, -6.3], "RPBE": [2.53, 2.53, -9.6, -5.0, -1.7], "log10_prefactor": 17.3}, {"step": "C* + O* → CO*", "times": "3", "rev-vdW-DF2": [1.71, 2.16, -10.1, -6.1, -3.3], "r²SCAN+rVV10": [1.8, 2.32, -11.8, -7.5, -4.5], "optB88-vdW": [1.84, 2.23, -10.8, -6.7, -3.8], "RPBE": [1.76, 2.22, -10.7, -6.6, -3.7], "bonds_at_the_saddle": "C–O 2.03 Å", "log10_prefactor": 12.9}, {"step": "CO* → CO(g)", "times": "3", "rev-vdW-DF2": [1.83, 1.83, -2.1, 1.2, 3.5], "r²SCAN+rVV10": [2.04, 2.04, -4.4, -0.7, 1.9], "optB88-vdW": [1.85, 1.85, -2.3, 1.0, 3.4], "RPBE": [1.1, 1.1, 5.6, 7.6, 8.9], "log10_prefactor": 17.3}, {"step": "2 H* → H2*", "times": "3/2", "rev-vdW-DF2": [1.0, 1.2, 0.7, 2.9, 4.5], "r²SCAN+rVV10": [1.13, 1.35, -0.9, 1.6, 3.4], "optB88-vdW": [1.07, 1.28, -0.2, 2.2, 3.9], "RPBE": [0.84, 1.16, 1.1, 3.3, 4.8], "bonds_at_the_saddle": "H–H 0.83 Å", "log10_prefactor": 13.5}, {"step": "H2* → H2(g)", "times": "3/2", "rev-vdW-DF2": [0.04, 0.04, 11.3, 11.2, 11.1], "r²SCAN+rVV10": [0.03, 0.03, 11.4, 11.3, 11.2], "optB88-vdW": [0.05, 0.05, 11.2, 11.1, 11.0], "RPBE": [0.0, 0.0, 11.7, 11.5, 11.4], "log10_prefactor": 11.5}, {"step": "2 N* → N2*", "times": "3/2", "rev-vdW-DF2": [2.02, 2.9, -18.1, -12.7, -8.9], "r²SCAN+rVV10": [2.23, 3.19, -21.2, -15.2, -11.1], "optB88-vdW": [2.07, 2.89, -18.0, -12.6, -8.8], "RPBE": [1.93, 2.78, -16.9, -11.7, -8.0], "bonds_at_the_saddle": "N–N 2.09 Å", "log10_prefactor": 12.8}, {"step": "N2* → N2(g)", "times": "3/2", "rev-vdW-DF2": [1.0, 1.0, 6.3, 8.1, 9.3], "r²SCAN+rVV10": [1.09, 1.09, 5.3, 7.3, 8.6], "optB88-vdW": [1.08, 1.08, 5.5, 7.4, 8.7], "RPBE": [0.14, 0.14, 13.0, 13.1, 13.1], "log10_prefactor": 16.9}]}, {"dose": "AlCl3", "sum": "AlCl3(g) + 3 Ni* → Ni3Al(s) + 3 Cl*", "steps": [{"step": "AlCl3(g) → AlCl3*", "rev-vdW-DF2": [-2.74, 0.0, 4.0, 4.7, 4.8], "r²SCAN+rVV10": [-2.91, 0.0, 3.1, 4.2, 4.7], "optB88-vdW": [-2.8, 0.0, 3.8, 4.7, 4.8], "RPBE": [-1.88, 0.0, 4.8, 4.8, 4.8]}, {"step": "AlCl3* → AlCl2* + Cl*", "rev-vdW-DF2": [-0.01, 0.26, 10.3, 10.7, 11.1], "r²SCAN+rVV10": [0.01, 0.34, 9.5, 10.1, 10.5], "optB88-vdW": [0.01, 0.26, 10.3, 10.8, 11.2], "RPBE": [-0.06, 0.24, 10.5, 11.0, 11.3], "bonds_at_the_saddle": "Al–Cl 3.29 Å", "log10_prefactor": 13.1}, {"step": "AlCl2* → AlCl* + Cl*", "rev-vdW-DF2": [-0.57, 0.14, 11.5, 11.7, 11.9], "r²SCAN+rVV10": [-0.63, 0.2, 10.8, 11.1, 11.4], "optB88-vdW": [-0.57, 0.12, 11.7, 11.9, 12.1], "RPBE": [-0.66, 0.12, 11.6, 11.8, 12.0], "bonds_at_the_saddle": "Al–Cl 3.02 Å", "log10_prefactor": 12.9}, {"step": "AlCl* → Al* + Cl*", "rev-vdW-DF2": [-0.31, 0.47, 7.3, 8.2, 8.8], "r²SCAN+rVV10": [-0.38, 0.57, 6.3, 7.3, 8.1], "optB88-vdW": [-0.29, 0.5, 7.0, 7.9, 8.6], "RPBE": [-0.03, 0.78, 4.0, 5.5, 6.5], "bonds_at_the_saddle": "Al–Cl 3.07 Å", "log10_prefactor": 12.3}, {"step": "Ni* → Ni(s)", "times": "3", "reaction_energy_eV": {"rev-vdW-DF2": 0.21, "r²SCAN+rVV10": -0.05, "optB88-vdW": 0.28, "RPBE": 0.38}}, {"step": "Ni(s) + Al* → NiAl(s)", "times": "3", "reaction_energy_eV": {"rev-vdW-DF2": -0.79, "r²SCAN+rVV10": -0.84, "optB88-vdW": -0.71, "RPBE": -0.78}}, {"step": "5/2 NiAl(s) → 1/2 Ni5Al3(s) + Al*", "times": "6/5", "reaction_energy_eV": {"rev-vdW-DF2": 0.49, "r²SCAN+rVV10": 0.64, "optB88-vdW": 0.39, "RPBE": 0.51}}, {"step": "3/4 Ni5Al3(s) → 5/4 Ni3Al(s) + Al*", "times": "4/5", "reaction_energy_eV": {"rev-vdW-DF2": 0.71, "r²SCAN+rVV10": 0.71, "optB88-vdW": 0.63, "RPBE": 0.7}}]}, {"dose": "H2", "sum": "3/2 H2(g) + 3 Cl* → 3 HCl(g)", "steps": [{"step": "H2(g) → H2*", "times": "3/2", "rev-vdW-DF2": [-0.04, 0.0, 5.8, 5.7, 5.7], "r²SCAN+rVV10": [-0.03, 0.0, 5.8, 5.7, 5.7], "optB88-vdW": [-0.05, 0.0, 5.8, 5.7, 5.7], "RPBE": [0.0, 0.0, 5.8, 5.7, 5.7]}, {"step": "H2* → 2 H*", "times": "3/2", "rev-vdW-DF2": [-1.0, 0.2, 8.2, 8.5, 8.6], "r²SCAN+rVV10": [-1.13, 0.22, 7.9, 8.3, 8.5], "optB88-vdW": [-1.07, 0.22, 8.0, 8.3, 8.5], "RPBE": [-0.84, 0.32, 6.9, 7.4, 7.7], "bonds_at_the_saddle": "H–H 0.83 Å", "log10_prefactor": 10.2}, {"step": "Cl* + H* → HCl(g)", "times": "3", "note": "No minimum was found for HCl*, whose pieces stand for it.", "rev-vdW-DF2": [2.56, 2.56, -11.8, -7.1, -3.9], "r²SCAN+rVV10": [2.76, 2.76, -13.9, -8.9, -5.4], "optB88-vdW": [2.67, 2.67, -13.0, -8.1, -4.7], "RPBE": [2.1, 2.1, -6.9, -3.1, -0.4], "log10_prefactor": 15.4}]}]}, "competing_reactions": {"fastest_steps_of_each_reactant_and_ligand": {"NiCp(NO)*": [{"step": "NiCp(NO)* → NiCpN* + O*, with no saddle by assumption", "values": "as above"}, {"step": "NiCp(NO)* → Ni(Cp)* + NO*", "note": "Its lowest proposed path had no saddle. Any further barrier is the height of a pose on that path over the lowest one.", "rev-vdW-DF2": [-1.61, 0.01, 13.0, 12.9, 12.9], "r²SCAN+rVV10": [-1.72, 0.17, 11.3, 11.5, 11.7], "optB88-vdW": [-1.6, 0.0, 13.0, 13.1, 13.1], "RPBE": [-1.86, 0.08, 12.3, 12.3, 12.4], "log10_prefactor": 13.0}, {"step": "NiCp(NO)* → Ni(NO)* + (Cp)*", "note": "Its lowest proposed path only rose, with no saddle, so the barrier is a lower bound for that path.", "rev-vdW-DF2": [-0.33, 0.28, 9.8, 10.3, 10.7], "r²SCAN+rVV10": [-0.15, 0.43, 8.2, 9.0, 9.6], "optB88-vdW": [-0.25, 0.21, 10.6, 11.0, 11.2], "RPBE": [-0.78, 0.21, 10.6, 11.0, 11.3], "log10_prefactor": 12.8}, {"step": "NiCp(NO)* → NiCp(NO)(g)", "rev-vdW-DF2": [3.82, 3.82, -23.0, -15.8, -10.8], "r²SCAN+rVV10": [4.2, 4.2, -27.0, -19.1, -13.6], "optB88-vdW": [4.04, 4.04, -25.3, -17.7, -12.4], "RPBE": [2.11, 2.11, -4.7, -0.7, 2.0], "log10_prefactor": 17.8}], "AlCl3*": [{"step": "AlCl3* → AlCl2* + Cl*", "values": "as above"}, {"step": "AlCl3* → AlCl3(g)", "rev-vdW-DF2": [2.74, 2.74, -12.0, -7.1, -3.7], "r²SCAN+rVV10": [2.91, 2.91, -13.8, -8.6, -5.0], "optB88-vdW": [2.8, 2.8, -12.7, -7.7, -4.2], "RPBE": [1.88, 1.88, -2.9, 0.4, 2.7], "log10_prefactor": 17.0}], "H2*": [{"step": "H2* → H2(g)", "values": "as above"}, {"step": "H2* → 2 H*", "values": "as above"}], "(Cp)*": [{"step": "(Cp)* → cyclo[CCHCHCHCH]* + H*", "rev-vdW-DF2": [0.23, 1.55, -2.0, 0.6, 2.5], "r²SCAN+rVV10": [0.15, 1.56, -2.1, 0.6, 2.5], "optB88-vdW": [0.21, 1.63, -2.8, 0.0, 1.9], "RPBE": [0.24, 1.66, -3.2, -0.3, 1.7], "bonds_at_the_saddle": "C–H 1.52 Å", "log10_prefactor": 14.3}, {"step": "(Cp)* → CHCHCHCHCH*", "rev-vdW-DF2": [0.13, 1.61, -3.2, -0.3, 1.8], "r²SCAN+rVV10": [0.11, 1.66, -3.7, -0.7, 1.4], "optB88-vdW": [0.05, 1.55, -2.5, 0.3, 2.3], "RPBE": [0.16, 1.61, -3.2, -0.3, 1.8], "bonds_at_the_saddle": "C–C 2.47 Å", "log10_prefactor": 13.9}], "NO*": [{"step": "NO* → N* + O*", "rev-vdW-DF2": [-2.72, 0.03, 12.8, 12.8, 12.9], "r²SCAN+rVV10": [-2.88, 0.05, 12.6, 12.7, 12.7], "optB88-vdW": [-2.79, 0.01, 13.0, 13.1, 13.1], "RPBE": [-2.63, 0.04, 12.8, 12.8, 12.9], "bonds_at_the_saddle": "N–O 1.77 Å", "log10_prefactor": 13.1}, {"step": "NO* → NO(g)", "rev-vdW-DF2": [3.98, 3.98, -24.9, -17.6, -12.5], "r²SCAN+rVV10": [4.09, 4.09, -26.0, -18.5, -13.3], "optB88-vdW": [4.13, 4.13, -26.5, -18.9, -13.6], "RPBE": [3.18, 3.18, -16.4, -10.5, -6.5], "log10_prefactor": 17.4}]}, "the_precursor_alone": {"about": "One dose and purge of the precursor on the clean face at 400 °C, in rev-vdW-DF2's simulation.", "gases_given_off_less_taken_up_per_nm2": {"NiCp(NO)(g)": -5.8, "AlCp(g)": 5.2, "CpH(g)": 0.16, "H2(g)": 0.021, "N2(g)": 0.0064, "C2H2(g)": 0.0054}, "left_on_each_nm2": {"Ni*": 9.9, "O*": 5.8, "N*": 5.8, "Al(Cp)*": 0.27, "CHCHCHCCH*": 0.16}, "one_of_its_routes": "5/2 NiAl(s) + NiCp(NO)(g) → 1/2 Ni5Al3(s) + AlCp(g) + Ni* + N* + O*", "steps": [{"step": "NiCp(NO)(g) → NiCp(NO)*", "values": "as above"}, {"step": "NiCp(NO)* → NiCpN* + O*, with no saddle by assumption", "values": "as above"}, {"step": "NiCpN* → Ni(Cp)* + N*", "values": "as above"}, {"step": "Ni(Cp)* → Ni* + (Cp)*", "rev-vdW-DF2": [-0.01, 1.02, 2.1, 3.9, 5.2], "r²SCAN+rVV10": [0.29, 1.28, -0.7, 1.6, 3.2], "optB88-vdW": [-0.15, 0.91, 3.3, 4.9, 6.0], "RPBE": [0.19, 1.13, 1.0, 3.0, 4.4], "bonds_at_the_saddle": "Ni–C 2.11 Å", "log10_prefactor": 12.9}, {"step": "5/2 NiAl(s) → 1/2 Ni5Al3(s) + Al*", "values": "as above"}, {"step": "Al* + (Cp)* → Al(Cp)*", "rev-vdW-DF2": [0.95, 1.54, -3.4, -0.5, 1.5], "r²SCAN+rVV10": [1.11, 1.71, -5.2, -2.1, 0.2], "optB88-vdW": [0.94, 1.53, -3.3, -0.5, 1.5], "RPBE": [1.07, 1.58, -3.8, -0.9, 1.2], "bonds_at_the_saddle": "Al–C 2.66 Å", "log10_prefactor": 13.0}, {"step": "Al(Cp)* → AlCp(g)", "rev-vdW-DF2": [2.57, 2.57, -9.3, -4.5, -1.2], "r²SCAN+rVV10": [2.79, 2.79, -11.6, -6.4, -2.8], "optB88-vdW": [2.61, 2.61, -9.7, -4.8, -1.4], "RPBE": [1.37, 1.37, 3.5, 6.0, 7.8], "log10_prefactor": 18.1}]}, "by_thermodynamics": {"about": "Each reactant's most favourable overall reaction by itself or with the film, whatever its rate, among the calculated solids and this network's gases, by rev-vdW-DF2's free energy at 300 °C.", "NiCp(NO)": {"reaction": "17/3 NiAl(s) + NiCp(NO)(g) → 4/3 Ni5Al3(s) + 1/3 Al2O3(s) + AlN(s) + 15/4 C(s) + 5/4 CH4(g)", "electronic energy, and free energy at 200, 300 and 400 °C with each gas at 1 bar, in eV": {"rev-vdW-DF2": [-9.3, -8.93, -8.85, -8.76], "r²SCAN+rVV10": [-9.83, -9.46, -9.38, -9.3], "optB88-vdW": [-9.89, -9.52, -9.44, -9.35], "RPBE": [-7.26, -6.89, -6.81, -6.72]}, "agreement": "The functionals agree on the sign at 300 °C, where they differ by up to 2.63 eV, or 31% of its mean size."}, "AlCl3": {"reaction": "AlCl3(g) → 1/2 [AlCl3]2(g)", "electronic energy, and free energy at 200, 300 and 400 °C with each gas at 1 bar, in eV": {"rev-vdW-DF2": [-0.63, -0.22, -0.14, -0.06], "r²SCAN+rVV10": [-0.72, -0.3, -0.23, -0.15], "optB88-vdW": [-0.65, -0.24, -0.16, -0.08], "RPBE": [-0.46, -0.05, 0.03, 0.11]}, "agreement": "The functionals disagree on the sign at 300 °C, where they differ by up to 0.26 eV, or 186% of its mean size."}, "H2": "none"}, "decomposition_in_the_gas": {"method": "Single points in Gaussian bases in our DFT code, on PBE0-D3(BJ) structures, for the single steps that a search with the learned potential OrbMol-v2 found likeliest. Saddles have transition-state theory's rates, and bonds that break without one a ceiling, from rejoining at every collision. The rates are for 10 Pa of the vapour in 100 Pa of N2, and are forward ones alone, so less is lost where the products rejoin. Surfaces, chains and routes of several steps aren't counted, and can be far faster. Against 5 measured rates of silanes' and aluminium alkyls' eliminations at high pressure, the rates were off by a mean factor of 18.1 in ωB97M-V, 19.8 in PBE0-D3(BJ) and 86.0 in r²SCAN-D4. As free-energy barriers, in ωB97M-V, 8 differences between them of over 0.2 eV (0.68 on average) were 29% off, and 100% had the right sign. So ωB97M-V missed our pass mark (tenfold, with differences under 50% off and 85% right in sign). No transition metal's rate was checked, nor the slowing at low pressure. These rates aren't in the simulation.", "NiCp(NO)": {"fastest_at_400_°C": "NiCp(NO) → NiCp + NO", "doubts": ["Some of these results are doubtful; see the notes after them."], "log10 of a ceiling on the calculated channels' forward rate per second at 200, 300 and 400 °C": {"ωB97M-V": [-5.5, -1.3, 1.3], "PBE0-D3(BJ)": [-10.2, -5.0, -1.4], "r²SCAN-D4": [-22.2, -14.8, -9.7], "ωB97M(2)": [-17.9, -11.3, -6.7], "CCSD(T)": [-17.3, -10.8, -6.3]}, "notes_on_the_results": {"doubts": ["ωB97M-V's energy of NiCp(NO) → NiCp + NO is 108 kJ/mol below CCSD(T)'s 351 (both electronic), so the main value is unsure."]}}, "AlCl3": {"fastest_at_400_°C": "AlCl3 → AlCl2 + Cl", "log10 of a ceiling on the calculated channels' forward rate per second at 200, 300 and 400 °C": {"ωB97M-V": [-40.4, -30.4, -24.0], "PBE0-D3(BJ)": [-38.6, -28.8, -22.6], "r²SCAN-D4": [-38.8, -29.1, -22.9], "ωB97M(2)": [-39.3, -29.6, -23.4], "CCSD(T)": [-39.3, -29.6, -23.4]}, "notes_on_the_results": {"doubts": ["The splitting of Al2Cl6 isn't counted as decomposition. In ωB97M-V, 0.134% of the formula units in 10 Pa are single AlCl3 at 100 °C, and 99.8% at 400 °C. The total lacks their reactions with each other, and the oligomers' own channels."]}}, "H2": {"fastest_at_400_°C": "H2 → 2 H", "log10 of a ceiling on the calculated channels' forward rate per second at 200, 300 and 400 °C": {"ωB97M-V": [-39.8, -31.6, -25.8], "PBE0-D3(BJ)": [-38.0, -30.1, -24.5], "r²SCAN-D4": [-39.4, -31.3, -25.6], "ωB97M(2)": [-39.8, -31.6, -25.8], "CCSD(T)": [-40.2, -31.9, -26.1]}}}}, "simulated_growth": {"about": "Simulated every 25 °C. Growth is the metal's atoms a nm² in the last cycle, and counts from 0.15. It's unlimited, as in chemical vapour deposition, if it's over 30 or if a dose of the precursor by itself still deposits over a quarter as much after 200 to 1,900 s of it, on the shared steps, which lack any traps or routes that this cycle's add. That deposit may then still be changing, by tenfold or more. What one reactant deposits otherwise is named at about that share, and etching is a net loss of the metal. Such rates assume an endless supply of gas. Self-limited growth needn't be saturated, since the cycle may clear the residues that stop a reactant by itself. A window is where growth is self-limited, the metal's share of the deposit is within 9 at.% of the film's, the precursor doesn't go on depositing with its residues, and no foreign solid is named. One is named only if it's favoured at the end of every dose (in unlimited growth, of the precursor's), among the elements and the incomplete set of compounds, nearly all binary, that were calculated. The face also has to hold over one atom a nm² of each of its foreign elements, even if only in whole ligands, so a solid may be favoured within a window too. Of several, the one that gains most for each of its atoms is named, though another may be more stable. All four functionals put every checked deposition from a halide, a carbonyl or RuO4 too far uphill, by about half of its enthalpy's mean size, so a lack of growth, or etching, may be false even where they agree.", "doubt": "Any metal from the precursor by itself grows at this compound face's rates, though it would soon cover the face, so such growth may be false. As the precursor lands, a ligand already lets go of much of its hold on the metal, so its binding includes that, and its first barriers aren't those of the whole molecule. Whether a search finds such a form is partly chance, and can make similar precursors' binding differ by over 2 eV. The precursor's carbon has no sink in the model's main runs, so any that stays shuts the face, and limits the growth by assumption. A lack of deposition by the precursor alone, or a window's upper end, is therefore no sign that it's stable. In the other limit, if its carbon can also become graphite with no barrier, which may be too easy, the precursor alone still stops up to 650 °C in rev-vdW-DF2. Other residues, or fragments that don't reach bare C, can still shut the face, so that is no sign of stability either. Near or below the simulated amounts of O*, DFT's layers rebuild the face or react, so their saturation is unsure, and a real face may go on reacting.", "rev-vdW-DF2": {"outcomes": {"50 to 475 °C": "no growth of NiAl, with solid AlN favoured", "500 to 550 °C": "no growth of NiAl, with solid Al2O3 favoured", "575 to 625 °C": "self-limited growth, off the film's composition", "650 °C": "unlimited growth, off the film's composition, with solid C favoured"}, "°C": [100, 150, 200, 250, 300, 350, 400], "Ni in a cycle": [0, 0, 0.0085, 0.02, 0, 0, 0.011], "Al in a cycle": [0, 0.0054, 0.0095, 0.022, 0, 0, 0.011], "Ni from the precursor alone, with no sink for its carbon": [-0.0072, 0, 0, 0, 0, 0, -0.006], "Ni from the precursor alone, if its residues can form solids, and its carbon graphite, with no barrier": [-0.0072, 0, 0, 0, 0, 0, 0], "still_changing_in_the_last_cycle": "225, 275 to 300 and 475 to 550 °C", "earlier_cycles_that_did_grow_where_the_last_doesn't,_if_ten_or_more": {"325 °C": 17, "350 °C": 11}, "C left in broken ligands by its first dose": [0, 0.05, 0.49, 0.65, 0.79, 0.86, 0.96], "at_400_°C_where_the_cycles_give_no_growth": {"left_on_each_nm2": {"O*": 7.2, "Cl*": 6.6, "Ni*": 5.5, "N*": 5.0}, "most_limiting_step": "The face is still slowly filling with O, of which the doses remove less than they bring."}}, "r²SCAN+rVV10": {"outcomes": {"50 to 75 °C": "no growth of NiAl, with solid AlN favoured", "100 to 300 °C": "no growth of NiAl, with solid Al2O3 favoured", "325 to 475 °C": "no growth of NiAl, with solid AlN favoured", "500 to 650 °C": "no growth of NiAl, with solid Al2O3 favoured"}, "°C": [100, 150, 200, 250, 300, 350, 400], "Ni in a cycle": [0, 0, 0.0074, 0.022, 0.03, 0.0072, 0.011], "Al in a cycle": [0, 0, 0.0079, 0.023, 0.031, 0.013, 0.013], "Ni from the precursor alone, with no sink for its carbon": [0, 0.014, 0, 0, 0, 0, 0], "Ni from the precursor alone, if its residues can form solids, and its carbon graphite, with no barrier": [0, 0.014, 0, 0, 0, 0, 0], "still_changing_in_the_last_cycle": "100, 225 to 250, 325 and 550 to 625 °C", "earlier_cycles_that_did_grow_where_the_last_doesn't,_if_ten_or_more": {"350 °C": 26, "375 °C": 20, "400 °C": 17}, "C left in broken ligands by its first dose": [0, 0.011, 0.41, 1.2, 1.4, 1.6, 1.7], "at_400_°C_where_the_cycles_give_no_growth": {"left_on_each_nm2": {"Cl*": 7.3, "O*": 7.0, "N*": 5.2, "Al*": 2.3}, "most_limiting_step": "The face is still slowly filling with O, of which the doses remove less than they bring."}}, "optB88-vdW": {"outcomes": {"50 to 475 °C": "no growth of NiAl, with solid AlN favoured", "500 to 575 °C": "no growth of NiAl, with solid Al2O3 favoured", "600 °C": "no growth of NiAl", "625 to 650 °C": "self-limited growth, off the film's composition"}, "°C": [100, 150, 200, 250, 300, 350, 400], "Ni in a cycle": [0, 0, 0, 0, 0.017, 0, 0.012], "Al in a cycle": [0, 0, 0, 0.0071, 0.018, 0, 0.0076], "Ni from the precursor alone, with no sink for its carbon": [-0.0096, 0, 0, 0, 0, 0, -0.0089], "Ni from the precursor alone, if its residues can form solids, and its carbon graphite, with no barrier": [-0.0096, 0, 0, 0, 0, 0, -0.0083], "still_changing_in_the_last_cycle": "300 to 325 and 450 to 600 °C", "C left in broken ligands by its first dose": [0, 0.014, 0.048, 0.09, 0.19, 0.26, 0.36], "at_400_°C_where_the_cycles_give_no_growth": {"left_on_each_nm2": {"Ni*": 7.6, "O*": 7.4, "Cl*": 6.4, "N*": 4.8}, "most_limiting_step": "The face is still slowly filling with O, of which the doses remove less than they bring."}}, "RPBE": {"outcomes": {"50 to 375 °C": "no growth of NiAl, with solid AlN favoured", "400 to 500 °C": "no growth of NiAl, with solid Al2O3 favoured", "525 to 575 °C": "etching, with solid Al2O3 favoured", "600 to 650 °C": "etching; a dose converts or removes nearly all of the main solid within reach, so the amounts may depend on that assumed depth"}, "°C": [100, 150, 200, 250, 300, 350, 400], "Ni in a cycle": [0, 0.015, 0, 0, 0.0072, 0.024, 0.018], "Al in a cycle": [0, 0.015, 0, 0, 0.0073, 0.024, 0.01], "Ni from the precursor alone, with no sink for its carbon": [-0.036, 0, 0, 0, 0, 0.0092, 0.023], "Ni from the precursor alone, if its residues can form solids, and its carbon graphite, with no barrier": [-0.036, 0, 0, 0, 0, 0.01, 0.024], "still_changing_in_the_last_cycle": "175 to 200, 275, 325 and 375 to 450 °C", "earlier_cycles_that_did_grow_where_the_last_doesn't,_if_ten_or_more": {"200 °C": 18, "225 °C": 12}, "C left in broken ligands by its first dose": [0, 0, 0, 0.0096, 0.017, 0.031, 0.068], "at_400_°C_where_the_cycles_give_no_growth": {"left_on_each_nm2": {"Ni*": 12, "O*": 11, "NiCl*": 3.2, "N*": 0.77}, "most_limiting_step": "The face is still slowly filling with O, of which the doses remove less than they bring."}}, "rev-vdW-DF2, if every adsorbate crowds every other": {"50 to 200 °C": "no growth of NiAl, with solid AlN favoured", "225 to 450 °C": "no growth of NiAl, with solid C favoured", "475 to 650 °C": "no growth of NiAl, with solid Al2O3 favoured"}, "rev-vdW-DF2, if a metal atom can join or leave the film with one halogen, as at a kink": {"50 to 475 °C": "no growth of NiAl, with solid AlN favoured", "500 to 550 °C": "no growth of NiAl, with solid Al2O3 favoured", "575 to 625 °C": "self-limited growth, off the film's composition", "650 °C": "unlimited growth, off the film's composition, with solid C favoured"}}, "one_simulated_cycle": {"about": "Cycle 100 of rev-vdW-DF2's simulation at 575 °C, on each nm². Only the largest amounts are given.", "doses": [{"dose": "NiCp(NO)", "gases_given_off_less_taken_up": {"C2H2(g)": 1.1, "NiCp(NO)(g)": -0.71, "CO(g)": 0.6, "H2(g)": 0.39, "N2(g)": 0.35, "CpH(g)": 0.11}, "left_after_its_purge": {"Ni*": 12, "O*": 9.6, "NiCl*": 2.6, "N*": 2.2, "Cl*": 0.46, "C2*": 0.13}, "change_in_solids": {"Ni(s)": 0.58}}, {"dose": "AlCl3", "gases_given_off_less_taken_up": {"AlCl3(g)": -2.1, "AlCl(g)": 1.9, "CO(g)": 0.097, "NiCl2(g)": 0.0051}, "left_after_its_purge": {"Ni*": 12, "O*": 9.4, "Cl*": 3.9, "N*": 2.2, "NiCl2*": 1.5, "NiCl*": 0.61}, "change_in_solids": {"Ni3Al(s)": 0.23, "Ni(s)": -0.13}}, {"dose": "H2", "gases_given_off_less_taken_up": {"HCl(g)": 4.4, "H2(g)": -2.3, "C2H2(g)": 0.073, "CH3(g)": 0.026, "CO(g)": 0.013, "CH4(g)": 0.0058}, "left_after_its_purge": {"Ni*": 12, "O*": 9.4, "NiCl*": 2.5, "N*": 2.2, "Cl*": 0.56}, "change_in_solids": {"Ni(s)": -0.44}}]}, "simulated_window_up_to_400_°C": {"rev-vdW-DF2": "none", "r²SCAN+rVV10": "none", "optB88-vdW": "none", "RPBE": "none", "agreement": "No functional has one.", "rev-vdW-DF2, if every adsorbate crowds every other": "none", "rev-vdW-DF2, if the steps whose tops weren't found have no barrier": "none", "rev-vdW-DF2, if a metal atom can join or leave the film with one halogen, as at a kink": "none"}}